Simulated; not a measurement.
{"formula": "CaY5Al3", "space_group": "P6_3/mcm", "property": "altermagnetism and spin splitting", "method": {"name": "r²SCAN", "program": "dft", "known_error": "Its classing of a given order agreed with a second analysis for all 137 antiferromagnets in our tests, so it is as sure as the calculated order and structure."}, "caution": "The crystal's structure or ground state is in some doubt; see the notes after the results.", "structure": {"cell": {"a": 9.134, "c": 6.696}, "sites": [["Ca", "2b", 0, 0, 0], ["Y", "4d", "1/3", "2/3", 0], ["Y", "6g", 0.328, 0, 0.25], ["Al", "6g", 0.6593, 0, 0.25]], "relaxed_in": "r²SCAN", "starting_structure": "a calculated one from the Alexandria database"}, "values": {"is_altermagnet": false, "largest_spin_moment_within_a_sphere_μB": 0.25}, "ground_state": {"method": "r²SCAN", "program": "dft", "energy_above_hull_meV_per_atom": 21, "magnetic_order": "antiferromagnetic", "kind_of_order_is_decided_in_this_method": false}, "notes_on_the_results": {"notes": ["In the calculated order, spins are opposed in half of the Y1–Y1 pairs at 3.35 Å. An element's sites are numbered as they come in the structure. The real crystal's pattern can be another.", "It isn't an altermagnet, since a translation takes one spin's atoms to the other's, which makes the two spins' bands the same at every k-point. None of the orders that were searched is one.", "The remaining notes are on the crystal's structure and ground state.", "The magnetic order is undecided, since the lowest states are too close to rank with confidence. DFT often gives a metal weak moments that the real one lacks, so this one's may not be real.", "In its magnetic order, a distortion shifts atoms by up to 0.04 Å, which is averaged out in the structure that is given."]}}